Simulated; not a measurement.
{"formula": "Mn3Nb(PO4)6", "space_group": "R3", "property": "magnetic ground state among collinear orders", "method": {"name": "r²SCAN+U (U = 1.7 eV on Mn)", "program": "dft", "known_error": "On oxides and halides with a U in our tests, it told rightly whether a magnet has a net moment or is an antiferromagnet in 158 of 184, missed measured ordered moments by 0.3 μB on average, and gave an order to 10 of 11 that really have none. Its competing phases and elements may have used any of our builds. Put on one zero, their energies agreed within 0.13 meV per atom in nine of ten, but about one magnetic run in fifty ended in another state."}, "notes": ["The moments are spins alone, and a site's is that within a sphere whose radius is about 0.4 of its atom's shortest bond.", "A label such as Mn1 counts that element's sites, in the structure's order.", "The polarisation is averaged over about 0.1 eV."], "caution": "Some of these results are doubtful; see the notes after them.", "values": {"magnetic_order": "ferrimagnetic", "kind_of_order_is_decided_in_this_method": false, "net_moment_μB_per_formula_unit": 2.0, "magnetisation_T": 0.055, "site_moments_μB": {"Mn1": 2.57, "Mn2": -2.52, "Mn3": 2.65, "O1": -0.06, "O3": -0.05, "O4": -0.04, "O6": -0.04, "O7": -0.06, "O8": -0.04}, "spin_polarisation_at_fermi_level_percent": 94, "whole_band_gap_of_the_insulating_spin_eV": 2.49, "list_of_orders": [{"order": "the ground state's order (spins opposed in all of the Mn1–Mn2 pairs at 4.60 Å, all of the Mn2–Mn3 pairs at 4.80 Å and all of the Mn1–Mn2 pairs at 5.42 Å)", "energy_meV_per_magnetic_atom": -10.4}, {"order": "spins opposed in none of the Mn1–Mn2 pairs at 4.60 Å, all of the Mn2–Mn3 pairs at 4.80 Å and none of the Mn1–Mn2 pairs at 5.42 Å", "energy_meV_per_magnetic_atom": -9.4}, {"order": "spins opposed in all of the Mn1–Mn2 pairs at 4.60 Å, 2/3 of the Mn2–Mn3 pairs at 4.80 Å and 1/3 of the Mn1–Mn2 pairs at 5.42 Å", "energy_meV_per_magnetic_atom": -7.9}, {"order": "parallel spins", "energy_meV_per_magnetic_atom": 0}]}, "structure": {"cell": {"a": 8.211, "c": 21.7}, "sites": [["Mn", "3a", 0, 0, 0], ["Mn", "3a", 0, 0, 0.2114], ["Mn", "3a", 0, 0, 0.5069], ["Nb", "3a", 0, 0, 0.7205], ["P", "9b", 0.0046, 0.2909, 0.606], ["P", "9b", 0.0137, 0.7289, 0.1104], ["O", "9b", 0.0784, 0.2177, 0.2606], ["O", "9b", -0.022, 0.7943, 0.7708], ["O", "9b", 0.0825, 0.218, 0.5551], ["O", "9b", 0.018, 0.821, 0.0489], ["O", "9b", 0.1432, 0.4722, 0.3334], ["O", "9b", 0.1946, 0.7383, 0.829], ["O", "9b", 0.1428, 0.5009, 0.6128], ["O", "9b", 0.2107, 0.7631, 0.1231]], "relaxed_in": "r²SCAN+U (U = 1.7 eV on Mn)", "starting_structure": "a calculated one from the Materials Project"}, "ground_state": {"method": "r²SCAN+U", "program": "dft", "energy_above_hull_meV_per_atom": 44}, "notes_on_the_results": {"notes": ["By their coarse meshes of k-points, the list's energies can be several meV off.", "The crystal's relaxation moved far from the starting structure.", "The magnetic order is undecided, since the lowest states are too close to rank with confidence. One of them has a net moment of 4.0 μB per formula unit, and the values are for another. Spins are opposed in all of the Mn1–Mn2 pairs at 4.59 Å and in all of the Mn2–Mn3 pairs at 4.81 Å.", "This is the lowest state found from 26 collinear starts. The list's distances and energies, per Mn, are from rougher runs with fewer k-points, on the structure relaxed from parallel spins. With the two compared states relaxed and with the full k-points, this state lies 12.1 meV per Mn below parallel spins. The list leaves out further states, from −7.2 up.", "The electrons with a U may settle in several states, and this is the lowest that a search found in this cell.", "The ground state's Fermi level lies less than 0.1 eV below a gap of about 1.8 eV, with 1 hole between them for every 34 atoms. A functional without exact exchange, or a high symmetry, can spread out a carrier that the real crystal traps. It is a half-metal, with its gap in the minority spin. The polarisation's average reaches an edge of that gap, so the polarisation isn't a half-metal's 100% in the other spin, and the crystal may only be near one.", "The crystal comes out as a metal with its U, which suits insulators: a U favours moments, and an order of charges or orbitals that would open a gap can be missed."]}}